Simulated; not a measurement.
{"material": "Si/Si₀.₅₆₂₅Ge₀.₄₃₇₅ on Si₀.₇₅Ge₀.₂₅(001)", "family": "junctions of silicon, germanium and tin", "design": {"substrate": "Si0.75Ge0.25", "face": "001", "first": "Si", "second": "Si0.5625Ge0.4375"}, "junction": "Si/Si₀.₅₆₂₅Ge₀.₄₃₇₅ on Si₀.₇₅Ge₀.₂₅(001)", "substrate": "Si0.75Ge0.25", "face": "001", "method": "VASP. Each layer is strained to the substrate's lattice and relaxed in r²SCAN+rVV10. Its band edges are HSE06's, plus the shift that spin–orbit coupling gives the valence edge in r²SCAN. A superlattice of the two, relaxed in r²SCAN, lines them up. An alloy's conduction edge is the centre of its lowest unfolded valley. Its valence edge comes from the centre of its cell's three top levels, split again by the standard three-band formula, with its parents' calculated splitting under this strain and the cell's own strength of spin–orbit coupling.", "check_against_measurements": {"summary": "Against 19 measured junctions on (001), the barrier for holes missed by 0.10 eV on average, which passed narrowly. Most were measured by only one laboratory each, 17 have pure silicon as one side, and only three differ in tin, by up to 10%. The four barriers for electrons all join silicon to alloys with at most 35% germanium, so those in germanium-rich or tin alloys are unchecked, as are junctions of germanium with its tin alloys, the (110) face and the gaps.", "properties": {"barrier for holes": {"bar": "met", "least_change_taken_as_resolved": "0.2 eV"}, "barrier for electrons": {"bar": "missed, with only four measured junctions against the six needed, though those were 0.05 eV off on average", "least_change_taken_as_resolved": "0.2 eV"}}}, "limits": "The atoms are at rest and the interfaces abrupt. Each layer is taken as coherent and uniform, whether or not it could be grown so. This method's gaps are mostly too small, by up to about 0.3 eV in cubic III–V compounds, 0.5 in cubic II–VI ones and 0.9 in ZnO, so it can close a narrow gap that is really open. Against the centre of the top levels in cells of 256 atoms, in r²SCAN without spin–orbit coupling, an alloy's valence edge was mostly within 0.04 eV, but up to 0.12 too low in alloys of very unlike anions, whose highest, partly localised level lay up to 0.18 above it. The small cell also mixes the valleys, so the conduction edge can lie 0.3 eV above the cell's lowest level, and is then uncertain by about 0.1.", "definition": "A barrier is the step in energy that a carrier meets in passing from the first layer into the second, as the mean of the superlattice's two interfaces. For electrons it is the second layer's conduction edge less the first's, and for holes the first layer's valence edge less the second's.", "barriers_eV": {"HSE06": {"electrons": 0.307, "holes": -0.282}, "HSE06 with spin–orbit coupling": {"electrons": 0.307, "holes": -0.333}}, "alignment_as_calculated": "of type II, with electrons in the first layer and holes in the second, whose edges lie 0.63 eV apart", "first_layer": {"material": "Si", "cell": "four atoms", "unstrained_a_by_Vegards_law_A": 5.432, "mean_strain_in_plane_percent": 0.99, "strain_along_growth_axis_percent": -0.77, "mean_tensile_stress_in_plane_GPa": 1.8, "mean_bond_lengths_A": {"Si–Si": 2.362}, "band_gap_eV": {"HSE06": 0.964, "HSE06 with spin–orbit coupling": 0.961}, "HSE06_valleys_above_conduction_edge_eV": {"Δ": [0.16, 0.16, 0.0], "X": [0.31, 0.31, 0.16], "L": [1.12, 1.12, 1.12, 1.12], "Γ": [2.22]}, "r2SCAN_splitting_of_top_two_valence_bands_eV": 0.117, "structure_before_relaxing": {"cell_A": [[3.879, 0.0, 0.0], [0.0, 3.879, 0.0], [0.0, 0.0, 5.382]], "symbols": ["Si", "Si", "Si", "Si"], "positions_A": [[0.0, 0.0, 0.673], [1.94, 0.0, 2.018], [1.94, 1.94, 3.364], [0.0, 1.94, 4.709]]}, "structure_after_relaxing": {"cell_A": [[3.879, 0.0, 0.0], [0.0, 3.879, 0.0], [0.0, 0.0, 5.39]], "symbols": ["Si", "Si", "Si", "Si"], "positions_A": [[-0.0, 0.0, 0.674], [1.94, -0.0, 2.021], [1.94, 1.94, 3.369], [0.0, 1.94, 4.716]]}}, "second_layer": {"material": "Si0.5625Ge0.4375", "cell": "one special quasirandom structure of 32 atoms", "unstrained_a_by_Vegards_law_A": 5.527, "mean_strain_in_plane_percent": -0.74, "strain_along_growth_axis_percent": 0.35, "mean_tensile_stress_in_plane_GPa": -1.0, "mean_bond_lengths_A": {"Ge–Ge": 2.43, "Si–Ge": 2.389, "Si–Si": 2.351}, "band_gap_eV": {"HSE06": 0.99, "HSE06 with spin–orbit coupling": 0.936}, "HSE06_valleys_above_conduction_edge_eV": {"Δ": [0.0, 0.0, 0.08], "X": [0.13, 0.13, 0.19], "L": [0.58, 0.58, 0.59, 0.57], "Γ": [1.77]}, "splitting_of_top_two_valence_bands_from_its_parents_under_this_strain_eV": 0.054, "small_cells_own_highest_level_above_the_valence_edge_eV": 0.007, "structure_before_relaxing": {"cell_A": [[7.758, 0.0, 0.0], [0.0, 7.758, 0.0], [0.0, 0.0, 11.132]], "symbols": ["Si", "Si", "Ge", "Si", "Si", "Si", "Ge", "Si", "Ge", "Si", "Si", "Si", "Ge", "Ge", "Si", "Ge", "Si", "Si", "Si", "Si", "Si", "Ge", "Si", "Ge", "Ge", "Ge", "Si", "Ge", "Ge", "Ge", "Si", "Ge"], "positions_A": [[0.0, 0.0, 0.696], [1.94, 0.0, 2.087], [1.94, 1.94, 3.479], [0.0, 1.94, 4.87], [0.0, 0.0, 6.262], [1.94, 0.0, 7.653], [1.94, 1.94, 9.044], [0.0, 1.94, 10.436], [0.0, 3.879, 0.696], [1.94, 3.879, 2.087], [1.94, 5.819, 3.479], [0.0, 5.819, 4.87], [0.0, 3.879, 6.262], [1.94, 3.879, 7.653], [1.94, 5.819, 9.044], [0.0, 5.819, 10.436], [3.879, 0.0, 0.696], [5.819, 0.0, 2.087], [5.819, 1.94, 3.479], [3.879, 1.94, 4.87], [3.879, 0.0, 6.262], [5.819, 0.0, 7.653], [5.819, 1.94, 9.044], [3.879, 1.94, 10.436], [3.879, 3.879, 0.696], [5.819, 3.879, 2.087], [5.819, 5.819, 3.479], [3.879, 5.819, 4.87], [3.879, 3.879, 6.262], [5.819, 3.879, 7.653], [5.819, 5.819, 9.044], [3.879, 5.819, 10.436]]}, "structure_after_relaxing": {"cell_A": [[7.758, 0.0, 0.0], [0.0, 7.758, 0.0], [0.0, 0.0, 11.093]], "symbols": ["Si", "Si", "Ge", "Si", "Si", "Si", "Ge", "Si", "Ge", "Si", "Si", "Si", "Ge", "Ge", "Si", "Ge", "Si", "Si", "Si", "Si", "Si", "Ge", "Si", "Ge", "Ge", "Ge", "Si", "Ge", "Ge", "Ge", "Si", "Ge"], "positions_A": [[-0.007, 0.02, 0.717], [1.932, -0.016, 2.057], [1.94, 1.925, 3.466], [-0.016, 1.902, 4.849], [0.021, -0.007, 6.215], [1.933, -0.017, 7.583], [1.91, 1.894, 9.014], [-0.018, 1.903, 10.417], [0.021, 3.858, 0.691], [1.93, 3.896, 2.109], [1.911, 5.834, 3.439], [0.003, 5.856, 4.822], [-0.008, 3.886, 6.186], [1.932, 3.897, 7.637], [1.939, 5.863, 8.986], [0.003, 5.858, 10.386], [3.885, -0.008, 0.744], [5.826, 0.002, 2.085], [5.82, 1.894, 3.495], [3.896, 1.902, 4.85], [3.859, 0.02, 6.241], [5.826, 0.003, 7.61], [5.847, 1.922, 9.04], [3.898, 1.902, 10.418], [3.858, 3.888, 0.72], [5.827, 3.876, 2.142], [5.847, 5.862, 3.467], [3.876, 5.857, 4.821], [3.888, 3.857, 6.215], [5.828, 3.875, 7.667], [5.819, 5.835, 9.012], [3.876, 5.858, 10.387]]}}, "superlattice_before_relaxing": {"cell_A": [[7.758, 0.0, 0.0], [0.0, 7.758, 0.0], [0.0, 0.0, 32.81]], "symbols": ["Si", "Si", "Si", "Si", "Si", "Si", "Si", "Si", "Si", "Si", "Si", "Si", "Si", "Si", "Si", "Si", "Si", "Si", "Si", "Si", "Si", "Si", "Si", "Si", "Si", "Si", "Si", "Si", "Si", "Si", "Si", "Si", "Si", "Si", "Si", "Si", "Si", "Si", "Si", "Si", "Si", "Si", "Si", "Si", "Si", "Si", "Si", "Si", "Si", "Si", "Ge", "Si", "Si", "Si", "Ge", "Si", "Ge", "Si", "Si", "Si", "Ge", "Ge", "Si", "Ge", "Si", "Si", "Si", "Si", "Si", "Ge", "Si", "Ge", "Ge", "Ge", "Si", "Ge", "Ge", "Ge", "Si", "Ge", "Si", "Si", "Ge", "Si", "Ge", "Si", "Si", "Si", "Si", "Si", "Si", "Si", "Ge", "Ge", "Si", "Ge"], "positions_A": [[0.0, 0.0, 0.674], [1.94, 0.0, 2.021], [1.94, 1.94, 3.369], [0.0, 1.94, 4.716], [0.0, 0.0, 6.064], [1.94, 0.0, 7.411], [1.94, 1.94, 8.759], [0.0, 1.94, 10.106], [0.0, 0.0, 11.454], [1.94, 0.0, 12.801], [1.94, 1.94, 14.149], [0.0, 1.94, 15.497], [0.0, 3.879, 0.674], [1.94, 3.879, 2.021], [1.94, 5.819, 3.369], [0.0, 5.819, 4.716], [0.0, 3.879, 6.064], [1.94, 3.879, 7.411], [1.94, 5.819, 8.759], [0.0, 5.819, 10.106], [0.0, 3.879, 11.454], [1.94, 3.879, 12.801], [1.94, 5.819, 14.149], [0.0, 5.819, 15.497], [3.879, 0.0, 0.674], [5.819, 0.0, 2.021], [5.819, 1.94, 3.369], [3.879, 1.94, 4.716], [3.879, 0.0, 6.064], [5.819, 0.0, 7.411], [5.819, 1.94, 8.759], [3.879, 1.94, 10.106], [3.879, 0.0, 11.454], [5.819, 0.0, 12.801], [5.819, 1.94, 14.149], [3.879, 1.94, 15.497], [3.879, 3.879, 0.674], [5.819, 3.879, 2.021], [5.819, 5.819, 3.369], [3.879, 5.819, 4.716], [3.879, 3.879, 6.064], [5.819, 3.879, 7.411], [5.819, 5.819, 8.759], [3.879, 5.819, 10.106], [3.879, 3.879, 11.454], [5.819, 3.879, 12.801], [5.819, 5.819, 14.149], [3.879, 5.819, 15.497], [7.751, 0.02, 16.888], [1.932, 7.742, 18.228], [1.94, 1.925, 19.636], [7.743, 1.902, 21.019], [0.021, 7.751, 22.385], [1.933, 7.741, 23.753], [1.91, 1.894, 25.184], [7.741, 1.903, 26.587], [0.021, 3.858, 16.861], [1.93, 3.896, 18.279], [1.911, 5.834, 19.609], [0.003, 5.856, 20.992], [7.75, 3.886, 22.356], [1.932, 3.897, 23.808], [1.939, 5.863, 25.156], [0.003, 5.858, 26.557], [3.885, 7.751, 16.914], [5.826, 0.002, 18.255], [5.82, 1.894, 19.665], [3.896, 1.902, 21.02], [3.859, 0.02, 22.411], [5.826, 0.003, 23.78], [5.847, 1.922, 25.21], [3.898, 1.902, 26.588], [3.858, 3.888, 16.89], [5.827, 3.876, 18.312], [5.847, 5.862, 19.638], [3.876, 5.857, 20.991], [3.888, 3.857, 22.385], [5.828, 3.875, 23.837], [5.819, 5.835, 25.183], [3.876, 5.858, 26.557], [7.751, 0.02, 27.981], [1.932, 7.742, 29.321], [1.94, 1.925, 30.729], [7.743, 1.902, 32.112], [0.021, 3.858, 27.954], [1.93, 3.896, 29.372], [1.911, 5.834, 30.702], [0.003, 5.856, 32.085], [3.885, 7.751, 28.007], [5.826, 0.002, 29.348], [5.82, 1.894, 30.758], [3.896, 1.902, 32.113], [3.858, 3.888, 27.983], [5.827, 3.876, 29.405], [5.847, 5.862, 30.73], [3.876, 5.857, 32.084]]}, "superlattice_after_relaxing": {"cell_A": [[7.758, 0.0, 0.0], [0.0, 7.758, 0.0], [0.0, 0.0, 32.81]], "symbols": ["Si", "Si", "Si", "Si", "Si", "Si", "Si", "Si", "Si", "Si", "Si", "Si", "Si", "Si", "Si", "Si", "Si", "Si", "Si", "Si", "Si", "Si", "Si", "Si", "Si", "Si", "Si", "Si", "Si", "Si", "Si", "Si", "Si", "Si", "Si", "Si", "Si", "Si", "Si", "Si", "Si", "Si", "Si", "Si", "Si", "Si", "Si", "Si", "Si", "Si", "Ge", "Si", "Si", "Si", "Ge", "Si", "Ge", "Si", "Si", "Si", "Ge", "Ge", "Si", "Ge", "Si", "Si", "Si", "Si", "Si", "Ge", "Si", "Ge", "Ge", "Ge", "Si", "Ge", "Ge", "Ge", "Si", "Ge", "Si", "Si", "Ge", "Si", "Ge", "Si", "Si", "Si", "Si", "Si", "Si", "Si", "Ge", "Ge", "Si", "Ge"], "positions_A": [[0.002, -0.002, 0.666], [1.936, 0.004, 2.021], [1.937, 1.944, 3.363], [-0.0, 1.941, 4.714], [0.001, -0.001, 6.061], [1.94, 0.0, 7.41], [1.94, 1.94, 8.759], [0.0, 1.942, 10.108], [-0.001, 0.0, 11.453], [1.941, -0.001, 12.796], [1.943, 1.928, 14.154], [0.003, 1.912, 15.496], [-0.004, 3.882, 0.648], [1.936, 3.876, 2.0], [1.939, 5.815, 3.358], [0.001, 5.818, 4.711], [0.0, 3.88, 6.061], [1.94, 3.879, 7.409], [1.94, 5.818, 8.759], [-0.0, 5.816, 10.108], [0.001, 3.879, 11.463], [1.941, 3.879, 12.816], [1.94, 5.83, 14.157], [-0.002, 5.843, 15.498], [3.877, 0.019, 0.684], [5.823, -0.002, 2.018], [5.822, 1.943, 3.36], [3.88, 1.941, 4.709], [3.879, 0.0, 6.059], [5.819, -0.0, 7.409], [5.819, 1.94, 8.758], [3.879, 1.942, 10.107], [3.88, 0.0, 11.451], [5.818, 0.0, 12.802], [5.815, 1.933, 14.16], [3.876, 1.914, 15.508], [3.883, 3.863, 0.665], [5.822, 3.882, 2.007], [5.819, 5.817, 3.363], [3.878, 5.818, 4.71], [3.879, 3.879, 6.06], [5.819, 3.879, 7.409], [5.819, 5.818, 8.759], [3.88, 5.816, 10.108], [3.879, 3.879, 11.461], [5.818, 3.878, 12.813], [5.819, 5.825, 14.155], [3.882, 5.844, 15.5], [7.755, 0.002, 16.871], [1.936, 7.738, 18.213], [1.94, 1.921, 19.625], [7.743, 1.901, 21.011], [0.02, 7.751, 22.379], [1.932, 7.74, 23.751], [1.909, 1.892, 25.187], [7.74, 1.9, 26.594], [0.019, 3.875, 16.863], [1.935, 3.899, 18.275], [1.914, 5.837, 19.603], [0.002, 5.857, 20.982], [7.75, 3.886, 22.351], [1.932, 3.897, 23.806], [1.939, 5.864, 25.158], [0.003, 5.861, 26.563], [3.883, 7.754, 16.88], [5.822, 0.005, 18.234], [5.819, 1.889, 19.657], [3.895, 1.901, 21.013], [3.859, 0.021, 22.407], [5.826, 0.003, 23.779], [5.847, 1.921, 25.214], [3.898, 1.9, 26.595], [3.859, 3.884, 16.873], [5.822, 3.873, 18.31], [5.844, 5.867, 19.625], [3.877, 5.858, 20.986], [3.889, 3.856, 22.381], [5.828, 3.875, 23.838], [5.819, 5.836, 25.186], [3.875, 5.862, 26.565], [7.751, 0.02, 27.996], [1.931, 7.743, 29.34], [1.939, 1.932, 30.747], [7.739, 1.929, 32.129], [0.021, 3.859, 27.958], [1.929, 3.897, 29.38], [1.907, 5.829, 30.716], [0.005, 5.831, 32.109], [3.886, 7.751, 28.023], [5.826, 0.002, 29.371], [5.82, 1.906, 30.77], [3.899, 1.93, 32.129], [3.856, 3.889, 27.989], [5.827, 3.877, 29.407], [5.85, 5.851, 30.747], [3.873, 5.831, 32.098]]}, "run_times": ["r²SCAN+rVV10 relaxation of a strained layer in VASP, 2 runs (4 to 32 atoms): 111 to 563 s each on 16 vCPUs (AMD EPYC).", "r²SCAN and HSE06 levels of a strained layer in VASP, 2 runs (4 to 32 atoms): 34 to 1,157 s each on 16 vCPUs (AMD EPYC, Intel Xeon).", "r²SCAN levels of a strained layer, without and with spin–orbit coupling, in VASP, 2 runs (4 to 32 atoms): 35 to 377 s each on 16 vCPUs (AMD EPYC, Intel Xeon).", "r²SCAN relaxation of the superlattice in VASP (96 atoms): 459 s on 60 vCPUs (AMD EPYC)."]}